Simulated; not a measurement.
{"formula": "YSc2Fe", "space_group": "P4/mmm", "property": "electric field gradients and quadrupole couplings", "method": {"name": "r²SCAN", "program": "dft", "known_error": "In our tests on 74 crystals, none a known magnet or with a U, 83 quadrupole couplings lay typically 10% from the measured ones, but small ones can be far off, and in four salts with nearly degenerate d orbitals Fe's Mössbauer splittings were mostly 1.6 to 3 times too large."}, "notes": ["The gradients are for atoms at rest. Vzz is the tensor's principal value of largest size. A coupling is the size of eQVzz/h, for the isotope's tabulated quadrupole moment Q (Stone, IAEA, INDC(NDS)-0833, 2021).", "The gradients are those of the magnetic state, whose order, uneven filling of the orbitals or slight distortion can give a site a gradient or an asymmetry that the structure's symmetry forbids. Where it makes a site's atoms differ, the largest is given. An NQR line leaves out the hyperfine field of that order, which would split it.", "The remaining notes are on the crystal's structure and ground state.", "r²SCAN puts the magnetic metals Cr, Fe and Co too low in energy beside many of their compounds, so one that has been made can seem unstable, most of all where that element is among its competing phases.", "r²SCAN can give a metal moments that are too large, or that the real one lacks, and can choose the wrong order."], "caution": "Some of these results are doubtful; see the notes after them.", "structure": {"cell": {"a": 3.281, "c": 8.442}, "sites": [["Y", "1a", 0, 0, 0], ["Sc", "2h", 0.5, 0.5, 0.3205], ["Fe", "1b", 0, 0, 0.5]], "relaxed_in": "r²SCAN", "starting_structure": "a calculated one from the Alexandria database"}, "values": {"sites": {"Y": {"Vzz_1e21_V_per_m2": -7.03, "asymmetry": 0.0}, "Sc": {"Vzz_1e21_V_per_m2": 0.13, "asymmetry": 0.0, "Vzz_axis": "along c (towards a neighbouring Sc)", "isotope": "45Sc", "quadrupole_coupling_size_MHz": 0.701, "highest_NQR_line_MHz": 0.15}, "Fe": {"Vzz_1e21_V_per_m2": 2.67, "asymmetry": 0.0}}}, "ground_state": {"method": "r²SCAN", "program": "dft", "energy_above_hull_meV_per_atom": 152, "magnetic_order": "ferromagnetic"}, "notes_on_the_results": {"notes": ["At Y and Fe, a coarser mesh of k-points may change the gradient by up to a quarter, or by 0.04 × 10²¹ V/m² where it is small."]}, "run_times": {"this_property": ["r²SCAN single point with electric field gradients, 2 runs (4 atoms, spin-polarised): 47 s (4,332 k-points) and 76 s (11,250 k-points) on 16 vCPUs (Intel Xeon)."]}}